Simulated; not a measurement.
{"formula": "EuRuB", "space_group": "P4/nmm", "property": "optical response and colour of a metal", "method": {"name": "r²SCAN+rVV10", "program": "dft", "known_error": "In our tests on 21 metals, its reflectance near 633 nm missed the measured one by 4 percentage points in the median, but by 19 to 28 in copper, TiN and AuAl₂, and in an earlier test by 38 in VN."}, "notes": ["The spectrum is that of independent particles, without local fields or spin–orbit coupling. The free electrons' damping isn't calculated, but taken as 0.1 eV. The transitions between bands are smeared by 0.1 eV, and their lifetimes, which would smooth peaks and dips, are left out.", "A reflectance is a flat surface's at normal incidence, and the colour is that of its mirror reflection in daylight. They and ε are means over polarisations. The film is free-standing and has that mean ε, and the sunlight is AM1.5G. The sphere is far smaller than the wavelength, and a value for a range is a mean over photon energy. The dip is the lowest clear local minimum from 390 to 750 nm, and its place is only rough.", "These are the figures of the magnetic order that is given, and can change much with that order. The plasma energy and colour can be far off if the moments are false. Local fields would change ε most for light polarised perpendicular to its layers. r²SCAN+rVV10 misplaces the f levels of Eu, so the transitions from or to them are unreliable.", "The lowest plasmon is taken as the first energy at which ε₁ rises through zero with an ε₂ under 2, or under 5 if that zero is sharp. The strongest peak of energy loss can lie far higher. Over 8 eV ε₁ often grazes zero, so the plasmon can be many eV wide, and another zero could have counted. Its energy hasn't been tested against measurement.", "The remaining notes are on the crystal's structure and ground state.", "r²SCAN puts Eu's filled 4f levels too high, which narrows the gap of a compound of divalent Eu or closes it, and its volume can be 5% too small."], "caution": "The crystal's structure or ground state is in some doubt; see the notes after the results.", "values": {"unscreened_plasma_energy_of_free_electrons_eV": 2.82, "least_unscreened_plasma_energy_over_polarisations_eV": 1.1, "polarisation_of_plasmon_and_onset": "across c", "lowest_plasmon_eV": 13.05, "interband_onset_eV": null, "reflectance_percent": {"450 nm": 35, "550 nm": 33, "633 nm": 29, "650 nm": 30}, "permittivity_at_633_nm": {"ε1": 4.0, "ε2": 6.6}, "dip_in_reflectance": {"wavelength_nm": 610, "reflectance_percent": 29}, "interband_ε2": {"0.5 eV": 40, "0.75 eV": 23, "1 eV": 11, "1.25 eV": 8.6, "1.5 eV": 7.2, "2 eV": 6.4, "3 eV": 8.0, "5 eV": 7.2}, "colour_CIELAB": {"L*": 63, "a*": -3, "b*": -4, "C*": 5}, "sunlight_absorbed_by_an_opaque_piece_percent": 59, "daylight_through_a_10_nm_film_percent": 48, "width_of_hyperbolic_range_eV": 0.0, "absorption_of_a_small_sphere_in_water_um2_per_um3": {"400 to 700 nm": 16, "700 to 1350 nm": 12}, "mean_interband_ε2_from_800_to_2500_nm": 16}, "structure": {"origin_choice": 2, "cell": {"a": 3.975, "c": 7.724}, "sites": [["Eu", "2c", 0.25, 0.25, 0.3066], ["Ru", "2a", 0.75, 0.25, 0], ["B", "2c", 0.25, 0.25, 0.9106]], "relaxed_in": "r²SCAN+rVV10", "starting_structure": "a guess, made by putting other elements into another crystal's structure, and relaxing or resizing it with learned potentials"}, "ground_state": {"method": "r²SCAN+rVV10", "program": "dft", "energy_above_hull_meV_per_atom": 18, "magnetic_order": "ferromagnetic"}, "notes_on_the_results": {"notes": ["The free electrons' plasma energy is 2.82 eV (3.4 across c and 1.1 along c). The plasmon is given for light polarised across c, where the crystal conducts best. That polarisation's ε₁ first rises through zero at 1.43 eV, but with an ε₂ of 7.7 that is too damped to count as a plasmon. The lowest zero that is sharp, or has little loss, is the plasmon at 13.05 eV.", "Up to 8 eV, the mean ε₂ of the transitions between bands has local peaks of 9.1 at 2.8 eV and 8.6 at 4.4 eV. For light polarised across c, the ε₂ of the transitions between bands is already over 1 at 0.3 eV, the lowest energy that is looked at, so no onset is given. A clear window, in which it stays under 1 just above the plasmon, is looked for only where the plasmon lies under 5 eV.", "At 633 nm, depending on the polarisation, it reflects 31% across c and 26% along c, a contrast of 5 points.", "Between 0.5 and 5 eV, a small sphere of it in water absorbs with its most prominent peak at 1.36 eV, where its cross-section for each volume is 16 μm² per μm³ and ε is −1.6 + 7.6i for the polarisation that absorbs most. By 5 eV that cross-section has risen further, to 52. The sphere's plasmon needs ε₁ near −3.5 and a small ε₂.", "From 5.58 eV to 8 eV, the highest that is looked at, ε₁ is negative for one polarisation and positive for another, and that is the widest of several such stretches. But to count as hyperbolic it has to be larger in size than ε₂ in both, and no such range is 0.05 eV wide. Within that stretch it comes nearest at 6.44 eV, where ε is −1.5 + 5.4i across c and 1.2 + 4.2i along c.", "The remaining notes are on the crystal's structure and ground state.", "r²SCAN+rVV10 can choose the wrong magnetic order in a metal."]}, "run_times": {"this_property": ["r²SCAN+rVV10 single point with independent-particle optics (6 atoms, 784 k-points, 196-point k-mesh for the optics, 116 bands, k·p interpolation between the k-points, spin-polarised): 78 s on 4 vCPUs (AMD EPYC)."]}}